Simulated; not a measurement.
{"formula": "Na3YNp2S6", "space_group": "C2/m", "property": "electric field gradients and quadrupole couplings", "method": {"name": "r²SCAN", "program": "dft", "known_error": "In our tests on 74 crystals, none a known magnet or with a U, 83 quadrupole couplings lay typically 10% from the measured ones, but small ones can be far off, and in four salts with nearly degenerate d orbitals Fe's Mössbauer splittings were mostly 1.6 to 3 times too large."}, "notes": ["The gradients are for atoms at rest. Vzz is the tensor's principal value of largest size. A coupling is the size of eQVzz/h, for the isotope's tabulated quadrupole moment Q (Stone, IAEA, INDC(NDS)-0833, 2021). A site's number counts its element's sites in the structure's order.", "Spin–orbit coupling is left out, which can move the gradients at and beside Np. In our tests it moved some heavy elements' by next to nothing, and Bi's in Bi₂Se₃ by over half.", "The gradients are those of the magnetic state, whose order, uneven filling of the orbitals or slight distortion can give a site a gradient or an asymmetry that the structure's symmetry forbids. Where it makes a site's atoms differ, the largest is given. An NQR line leaves out the hyperfine field of that order, which would split it.", "The remaining notes are on the crystal's structure and ground state.", "A partly filled 5f shell has several states in r²SCAN, and a calculation can end in one that is up to 0.1 eV per atom above the lowest, with another gap and another ranking of the magnetic orders.", "The ground state's moments on neptunium are the spins alone, without the orbital moments that spin–orbit coupling brings. The real moments on neptunium, and their order, may be quite different, or they may vanish.", "r²SCAN puts the filled 5f levels of neptunium too high and the empty ones too low, so the real gap may be much wider than r²SCAN's.", "The ground state's two gaps alone don't show whether spin–orbit coupling has inverted the bands.", "With spin–orbit coupling a gap in r²SCAN is usually too narrow, unless the bands are inverted, so it needn't be nearer the real one than the gap without.", "r²SCAN can choose the wrong magnetic order, or give one to a crystal that really has none."], "caution": "Some of these results are doubtful; see the notes after them.", "values": {"sites": {"Na1": {"Vzz_1e21_V_per_m2": 0.2, "asymmetry": 0.88, "Vzz_axis": "towards a neighbouring S", "isotope": "23Na", "quadrupole_coupling_size_MHz": 0.502, "highest_NQR_line_MHz": 0.281}, "Na2": {"Vzz_1e21_V_per_m2": -0.136, "asymmetry": 0.09, "Vzz_axis": "at 24° to its shortest bond (to S)", "isotope": "23Na", "quadrupole_coupling_size_MHz": 0.343, "highest_NQR_line_MHz": 0.172}, "Y": {"Vzz_1e21_V_per_m2": 1.47, "asymmetry": 0.11}, "Np": {"Vzz_1e21_V_per_m2": null}, "S1": {"Vzz_1e21_V_per_m2": 0.66, "asymmetry": 0.79, "isotope": "33S", "quadrupole_coupling_size_MHz": 1.11, "highest_NQR_line_MHz": 0.608}, "S2": {"Vzz_1e21_V_per_m2": 0.69, "asymmetry": 0.81, "isotope": "33S", "quadrupole_coupling_size_MHz": 1.16, "highest_NQR_line_MHz": 0.639}}}, "structure": {"cell": {"a": 7.037, "b": 12.189, "c": 7.011, "beta": 109.55}, "sites": [["Na", "2a", 0, 0, 0], ["Na", "4g", 0, 0.3336, 0], ["Y", "2d", 0, 0.5, 0.5], ["Np", "4h", 0, 0.1667, 0.5], ["S", "4i", 0.25, 0, 0.7304], ["S", "8j", 0.2405, 0.3366, 0.7313]], "relaxed_in": "r²SCAN", "starting_structure": "a calculated one from the Alexandria database"}, "ground_state": {"method": "r²SCAN", "program": "dft", "energy_above_hull_meV_per_atom": 0, "magnetic_order": "ferromagnetic", "kind_of_order_is_decided_in_this_method": false}, "notes_on_the_results": {"notes": ["In 10²¹ V/m², Vzz comes out as +15.4 (asymmetry 0.02) at Np. That isn't given as a value, since the f shell may be partly filled, and this calculation can't be relied on for which of its orbitals are filled.", "Where the asymmetry is near 1, Vzz's sign and axis say little.", "The remaining notes are on the crystal's structure and ground state.", "The magnetic order is undecided, since the lowest states are too close to rank with confidence.", "The gap depends on the order: in r²SCAN and on the same k-points, another state, with opposed spins and no net moment, has a gap that is 0.28 eV wider."]}, "run_times": {"this_property": ["r²SCAN single point with electric field gradients (12 atoms, 192 k-points, spin-polarised): 1.9 min on 16 vCPUs (Intel Xeon)."]}}